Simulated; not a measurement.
{"formula": "KLiBaF4", "space_group": "Cmcm", "property": "spin–orbit splittings at the band edges", "method": {"name": "r²SCAN with spin–orbit coupling", "program": "dft", "known_error": "In our tests on 11 semiconductors with no atom heavier than tellurium, r²SCAN's split-off energies were typically 5% under the measured ones (in Carrier and Wei, arXiv:cond-mat/0403409), while its gaps are usually too narrow, and its spin splittings have had only one test against measurement (Sakano et al., arXiv:1205.3005)."}, "notes": ["The bands, and so the gap, were made self-consistent with spin–orbit coupling, with no atom moved.", "The crystal has an inversion, which with time reversal keeps every level twofold, so no band's spins are split.", "Coordinates of k are in the reciprocal axes of the conventional cell.", "The remaining notes are on the crystal's structure and ground state.", "The gap of a halide in r²SCAN is typically 25 to 35% too narrow, by our tests."], "structure": {"cell": {"a": 5.518, "b": 13.799, "c": 5.479}, "sites": [["K", "4c", 0, 0.1094, 0.25], ["Li", "4c", 0, 0.7625, 0.25], ["Ba", "4c", 0, 0.3816, 0.25], ["F", "4c", 0, 0.5727, 0.25], ["F", "4c", 0, 0.9112, 0.25], ["F", "8d", 0.25, 0.25, 0]], "relaxed_in": "r²SCAN", "starting_structure": "a calculated one from the Alexandria database"}, "values": {"r²SCAN_gap_without_the_coupling_eV": 7.56, "r²SCAN_gap_with_the_coupling_eV": 7.56, "valence_top_at": "zone-boundary point k = (0, 1, 0)", "conduction_bottom_at": "Γ", "valence_spin_splitting_meV": 0, "valence_spin_splitting_coefficient_α_eV_Å": 0, "conduction_spin_splitting_meV": 0, "conduction_spin_splitting_coefficient_α_eV_Å": 0}, "ground_state": {"method": "r²SCAN", "program": "dft", "energy_above_hull_meV_per_atom": 16, "magnetic_order": "none"}, "notes_on_the_results": {"notes": ["Without the coupling, neither edge is a threefold level that lies clear of the other bands, so no split-off energy is given."]}, "run_times": {"this_property": ["r²SCAN+SOC single point with band energies (14 atoms, 48 k-points, with a search for the band edges over many further k-points): 17 s on 16 vCPUs (Intel Xeon)."]}}